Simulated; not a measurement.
{"material": "amorphous Si₇₉Al₁₁Ba₁₀ oxide", "family": "silicate glasses and oxynitrides", "design": {"base": "Si", "second": "Ba", "second_percent": 10, "third": "Al", "third_percent": 11, "fourth": null, "fourth_percent": 0, "nitrogen": 0}, "nominal_atomic_percent": {"Al": 3.87, "Ba": 3.51, "O": 64.85, "Si": 27.77}, "method": "One cell of this glass, which learned potentials quenched from the melt and DFT then relaxed. One cell's values scatter about the glass's. Springs kept the hot anions from pairing. So fast a quench leaves more disorder than a real glass has, and the composition may really crystallise or unmix. VASP then calculated the cells in r²SCAN+rVV10 at one k-point, without spin. A cell counts as relaxed if no force is over 0.15 eV/Å. A learned potential proposes how the ions follow a strain or a field, and directions in which it slides are pinned. That can leave one cell's modulus a fifth too high. The moduli are Voigt's averages, an upper bound. Neighbours are counted within 1.32 times the cation's usual distance to its three nearest anions, and their means are over the cations. The mean bond length averages each kind of bond's median. The formation energy is from the elements' crystals and molecules, whose runs had their own cutoff and k-meshes, with no correction. The electrons' responses are plain r²SCAN's. The spectrum is of independent electrons on a finer mesh, with the empty bands raised by HSE06's shift. Tauc's line is fitted where α is 30,000 to 200,000 per cm, and no gap is given where it ends well below the cells' lowest transitions. The index is at 633 nm, from ε∞ in a finite field, with that spectrum's dispersion.", "check_against_measurements": {"summary": "Against measurements on dense films and bulk glasses of oxides and oxynitrides, this method's mean error, and its root-mean-square error in a change, were: density 1% low and 5% (45 cases); Young's modulus 18% low and 21% (29 cases); index 1% high and 3% (34 cases); dielectric constant κ 3% low and 37% (76 cases); Tauc gap 13% low and 23% (31 cases, and 1 with no value). Over amorphous materials of all sorts, they were 1% high and 2% for 50 bond lengths, and 1% high and 13% for 53 coordination numbers. No formation energy or thermal conductivity was compared.", "properties": {"density": {"bar": "met", "least_change_taken_as_resolved": "12%"}, "Young's modulus": {"bar": "missed, with an error in a change of 21% (23% among films), against a bar of 11% and 64% for predicting no change", "least_change_taken_as_resolved": "26%"}, "refractive index": {"bar": "missed, with an error in a change of 4.1% among films, against a bar of 3.5% and 19% for predicting no change", "least_change_taken_as_resolved": "7%"}, "dielectric constant κ": {"bar": "missed, with an error in a change of 37% (45% among films), against a bar of 15% and 90% for predicting no change", "least_change_taken_as_resolved": "57%"}, "Tauc gap": {"bar": "missed, with an error in a change of 23%, against a bar of 9% and 39% for predicting no change", "least_change_taken_as_resolved": "26%"}, "mean bond length": {"bar": "missed, with an error in a change of 2.7% among films, against a bar of 2% and 22% for predicting no change", "least_change_taken_as_resolved": "4%"}, "mean coordination number": {"bar": "missed, with an error in a change of 13% (15% among films), against a bar of 10% and 69% for predicting no change", "least_change_taken_as_resolved": "17%"}}}, "atoms_in_the_cell": {"Al": 4, "Ba": 4, "O": 66, "Si": 28}, "density_g_per_cm3": 2.69, "youngs_modulus_gpa": 60.05, "mean_coordination": 4.417, "mean_bond_length_angstrom": 1.896, "formation_energy_ev_per_atom": -3.042, "static_dielectric_constant": 5.474, "refractive_index": 1.518, "tauc_gap_ev": 6.751, "bulk_modulus_gpa": 38.549, "shear_modulus_gpa": 24.206, "electronic_dielectric_constant": 2.276, "hse06_gap_between_levels_at_gamma_ev": 5.663, "failures": [], "structure_from_the_learned_potential": {"cubic_cell_side_angstrom": 11.554, "positions_angstrom": {"Al": [[0.88, 1.127, 9.472], [10.427, 6.045, 5.437], [10.859, 2.269, 0.579], [9.664, 2.244, 9.759]], "Ba": [[3.67, 11.283, 7.946], [7.875, 10.499, 2.295], [7.295, 3.506, 0.907], [10.648, 9.183, 8.788]], "O": [[2.784, 9.012, 10.79], [9.992, 1.908, 5.957], [1.389, 7.098, 9.615], [8.968, 7.854, 1.771], [3.086, 2.829, 4.62], [8.336, 5.546, 8.634], [11.426, 3.658, 1.447], [3.911, 4.104, 9.628], [0.51, 10.725, 3.334], [6.492, 1.725, 7.329], [11.362, 0.835, 1.369], [10.286, 4.601, 4.517], [1.689, 10.515, 1.065], [9.803, 0.449, 3.769], [8.594, 2.734, 3.732], [7.765, 4.582, 5.312], [3.16, 3.347, 7.196], [6.331, 0.135, 0.73], [11.345, 0.855, 8.12], [11.505, 7.614, 2.064], [1.58, 6.976, 6.931], [2.371, 1.967, 9.155], [1.404, 9.613, 7.692], [11.363, 2.044, 10.435], [6.137, 4.875, 7.33], [4.623, 2.107, 0.295], [3.445, 8.156, 8.364], [1.413, 4.548, 5.73], [2.274, 8.07, 3.253], [4.695, 4.662, 0.476], [3.021, 8.87, 5.779], [10.768, 5.631, 9.682], [8.396, 5.216, 2.78], [5.751, 0.948, 9.752], [6.229, 6.736, 5.44], [3.867, 11.292, 11.097], [5.35, 11.205, 6.217], [5.548, 1.882, 4.804], [9.041, 9.115, 6.872], [10.511, 5.74, 7.119], [10.52, 9.946, 1.408], [7.391, 8.974, 4.634], [1.246, 5.258, 11.424], [4.77, 3.196, 2.637], [6.96, 3.303, 9.359], [8.407, 1.14, 9.177], [11.371, 11.271, 5.795], [1.535, 5.567, 2.454], [0.523, 6.674, 4.604], [1.418, 11.159, 10.099], [1.459, 4.508, 8.909], [7.716, 0.674, 5.217], [9.905, 9.53, 4.359], [3.179, 6.43, 4.934], [10.53, 8.131, 11.087], [6.001, 5.617, 9.836], [4.843, 8.412, 3.975], [9.864, 3.457, 8.532], [5.16, 4.451, 4.908], [9.212, 7.155, 4.999], [6.732, 7.221, 2.791], [1.122, 1.968, 6.155], [9.237, 2.468, 11.493], [7.512, 5.931, 0.525], [3.77, 6.639, 10.578], [2.47, 3.413, 1.284]], "Si": [[7.932, 6.561, 1.881], [2.863, 7.733, 9.843], [3.377, 8.001, 4.455], [2.423, 10.532, 11.184], [9.013, 1.505, 4.727], [6.947, 1.718, 8.887], [9.885, 5.048, 8.43], [4.648, 3.076, 4.258], [0.792, 5.612, 9.921], [2.295, 8.432, 7.19], [11.318, 1.154, 6.553], [8.891, 8.688, 5.379], [10.399, 8.313, 1.066], [2.708, 3.49, 8.763], [0.264, 10.925, 1.732], [4.598, 5.274, 10.516], [1.218, 4.472, 1.281], [2.184, 3.143, 5.915], [1.754, 6.089, 5.612], [4.058, 3.325, 1.176], [1.059, 7.008, 2.999], [5.207, 0.665, 11.313], [6.332, 5.157, 5.763], [6.243, 0.902, 5.924], [8.794, 4.338, 4.076], [10.827, 10.837, 4.351], [6.906, 4.832, 8.758], [6.335, 7.802, 4.238]]}}, "structure_relaxed_by_dft": {"cubic_cell_side_angstrom": 11.555, "positions_angstrom": {"Al": [[0.877, 1.125, 9.47], [10.445, 6.031, 5.421], [10.849, 2.281, 0.588], [9.669, 2.238, 9.772]], "Ba": [[3.732, 11.238, 7.994], [7.849, 10.429, 2.296], [7.274, 3.546, 0.873], [10.67, 9.273, 8.823]], "O": [[2.784, 9.013, 10.803], [9.963, 1.901, 5.949], [1.387, 7.107, 9.61], [8.985, 7.851, 1.754], [3.082, 2.829, 4.622], [8.337, 5.512, 8.602], [11.413, 3.674, 1.454], [3.915, 4.1, 9.623], [0.508, 10.73, 3.335], [6.494, 1.667, 7.342], [11.346, 0.849, 1.382], [10.294, 4.601, 4.482], [1.671, 10.525, 1.062], [9.789, 0.427, 3.761], [8.596, 2.724, 3.71], [7.762, 4.581, 5.275], [3.147, 3.358, 7.193], [6.301, 0.133, 0.755], [11.336, 0.86, 8.124], [11.509, 7.631, 2.095], [1.593, 6.982, 6.94], [2.367, 1.966, 9.158], [1.407, 9.635, 7.691], [11.362, 2.025, 10.453], [6.134, 4.823, 7.312], [4.608, 2.119, 0.282], [3.446, 8.175, 8.369], [1.413, 4.562, 5.723], [2.292, 8.078, 3.257], [4.686, 4.671, 0.471], [3.034, 8.873, 5.788], [10.755, 5.629, 9.673], [8.416, 5.205, 2.743], [5.753, 0.938, 9.769], [6.245, 6.744, 5.488], [3.851, 11.303, 11.097], [5.317, 11.199, 6.169], [5.56, 1.921, 4.822], [9.096, 9.114, 6.892], [10.531, 5.688, 7.095], [10.514, 9.95, 1.411], [7.412, 8.986, 4.686], [1.224, 5.284, 11.432], [4.762, 3.196, 2.628], [6.967, 3.281, 9.353], [8.418, 1.117, 9.205], [11.36, 11.284, 5.795], [1.542, 5.578, 2.457], [0.531, 6.682, 4.611], [1.409, 11.154, 10.092], [1.453, 4.512, 8.923], [7.698, 0.659, 5.198], [9.921, 9.514, 4.361], [3.192, 6.436, 4.935], [10.608, 8.122, 11.097], [6.009, 5.6, 9.821], [4.87, 8.41, 3.994], [9.883, 3.433, 8.536], [5.155, 4.482, 4.871], [9.231, 7.152, 5.005], [6.784, 7.231, 2.848], [1.087, 1.995, 6.152], [9.234, 2.496, 11.493], [7.452, 5.979, 0.532], [3.781, 6.645, 10.565], [2.456, 3.423, 1.266]], "Si": [[7.938, 6.571, 1.887], [2.861, 7.739, 9.845], [3.396, 8.012, 4.462], [2.411, 10.534, 11.185], [8.995, 1.49, 4.71], [6.954, 1.691, 8.896], [9.893, 5.027, 8.413], [4.641, 3.091, 4.251], [0.778, 5.626, 9.923], [2.294, 8.446, 7.193], [11.297, 1.165, 6.555], [8.92, 8.684, 5.401], [10.424, 8.312, 1.071], [2.702, 3.492, 8.763], [0.25, 10.938, 1.737], [4.602, 5.275, 10.507], [1.207, 4.487, 1.283], [2.17, 3.149, 5.911], [1.768, 6.099, 5.618], [4.045, 3.333, 1.171], [1.072, 7.019, 3.012], [5.192, 0.671, 11.324], [6.332, 5.152, 5.751], [6.229, 0.892, 5.911], [8.8, 4.329, 4.048], [10.826, 10.833, 4.353], [6.903, 4.806, 8.739], [6.359, 7.812, 4.287]]}}, "run_times": ["melt and quench on the learned potential PET-MAD-S 1.6 (with VASP's single points, to correct its pressure), 6 runs (100 to 102 atoms): 6,577 to 7,485 s each on 4 vCPUs (AMD EPYC).", "r²SCAN+rVV10 relaxation in VASP, 6 runs (100 to 102 atoms): 449 to 1,007 s each on 16 vCPUs (AMD EPYC, Intel Xeon).", "r²SCAN response to a field in VASP, 4 runs (100 to 102 atoms): 781 to 2,926 s each on 16 vCPUs (AMD EPYC, Intel Xeon).", "r²SCAN+rVV10 force constants in VASP, 4 runs (100 to 102 atoms): 628 to 1,452 s each on 16 vCPUs (AMD EPYC).", "r²SCAN+rVV10 elastic constants in VASP, 5 runs (100 to 102 atoms): 781 to 1,456 s each on 16 vCPUs (AMD EPYC, Intel Xeon).", "HSE06 levels in VASP, 4 runs (100 to 102 atoms): 136 to 250 s each on 16 vCPUs (AMD EPYC, Intel Xeon).", "r²SCAN optical spectrum in VASP, 4 runs (100 to 102 atoms): 597 to 978 s each on 16 vCPUs (AMD EPYC, Intel Xeon).", "r²SCAN response to a field in VASP (again, by damped steps, as the Born charges had missed their sum rule), 2 runs (100 to 102 atoms): 2,104 to 3,103 s each on 16 vCPUs (AMD EPYC).", "r²SCAN+rVV10 elastic constants in VASP, with no result: 1,133 s on 16 vCPUs (Intel Xeon)."]}